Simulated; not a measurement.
{"material": "amorphous Ta₉₅Hf₅ oxide", "nominal_atomic_percent": {"Hf": 1.44, "O": 71.22, "Ta": 27.34}, "how_its_cells_were_made": "The learned potential PET-MAD-S 1.6 cooled 6 melts of about 100 atoms (starting temperature 4100 to 4400 K) at 91 to 97 K/ps, with its pressure corrected to DFT's, to 45% of their starting temperature, and then to 300 K in a few ps. VASP, in r²SCAN+rVV10 without spin, then relaxed each glass's atoms and volume at 0 K. Springs kept the hot anions from pairing. So fast a quench leaves more disorder than a real glass has, and the composition may really crystallise or unmix.", "cell": "Number 2 of 6. One cell's values scatter about the glass's.", "atoms_in_the_cell": {"Hf": 2, "O": 69, "Ta": 26}, "structure": {"method": "A learned potential's quench, last relaxed in r²SCAN+rVV10 by our DFT code.", "cubic_cell_side_angstrom": 10.791, "positions_angstrom": {"Hf": [[1.65, 7.9, 6.14], [9.79, 3.65, 7.1]], "O": [[8.43, 4.54, 8.23], [2.96, 0.6, 8.38], [6.91, 0.71, 5.95], [3.07, 6.21, 6.08], [1.79, 1.52, 6.44], [6.08, 3.87, 4.95], [0.4, 4.28, 8.49], [0.05, 6.43, 3.65], [9.2, 4.59, 5.39], [10.69, 3.59, 0.52], [0.85, 3.65, 5.87], [9.98, 10.19, 8.26], [6.08, 8.19, 0.11], [8.28, 6.92, 4.04], [7.55, 8.7, 2.07], [4.18, 1.55, 10.72], [5.27, 2.03, 8.21], [2.51, 7.91, 1.84], [2.64, 3.37, 8.41], [2.79, 2.97, 3.42], [1.27, 1.51, 9.88], [4.96, 9.77, 6.58], [0.38, 7.87, 8.03], [5.0, 10.33, 9.46], [9.76, 0.28, 5.64], [9.57, 6.86, 1.24], [10.26, 1.73, 7.77], [1.64, 9.74, 9.51], [0.4, 8.98, 2.43], [3.0, 8.34, 7.58], [0.94, 7.05, 10.77], [8.88, 9.31, 0.13], [1.19, 0.46, 3.95], [1.89, 0.33, 1.37], [7.02, 5.83, 10.21], [3.8, 9.72, 1.02], [8.52, 7.51, 9.26], [5.21, 3.66, 1.98], [5.79, 6.8, 5.1], [4.43, 5.78, 0.9], [4.24, 1.39, 5.63], [6.56, 9.33, 4.38], [6.07, 1.24, 3.7], [10.17, 8.34, 5.66], [1.18, 9.89, 6.59], [6.04, 7.65, 8.17], [6.83, 0.52, 0.75], [6.92, 6.31, 1.87], [8.14, 3.97, 1.51], [0.16, 2.92, 3.36], [8.28, 2.45, 6.47], [7.94, 9.51, 7.11], [9.18, 10.29, 3.27], [5.8, 5.19, 7.29], [3.85, 10.23, 3.71], [9.49, 1.2, 1.23], [0.57, 6.09, 6.32], [1.73, 8.77, 4.38], [7.57, 0.91, 8.87], [4.92, 7.89, 2.71], [3.52, 3.82, 6.23], [3.67, 7.96, 9.89], [8.49, 6.79, 6.85], [1.81, 5.51, 2.11], [4.05, 5.29, 3.74], [2.29, 6.0, 8.59], [8.47, 2.45, 3.54], [6.39, 3.17, 10.39], [2.65, 3.71, 0.42]], "Ta": [[7.21, 5.96, 8.22], [0.99, 0.37, 7.9], [8.33, 10.41, 1.47], [9.66, 6.34, 5.13], [6.59, 7.67, 3.58], [0.63, 7.09, 1.95], [1.49, 2.31, 4.54], [1.81, 7.71, 9.31], [10.58, 9.94, 4.45], [3.69, 2.06, 7.29], [4.81, 5.26, 5.48], [4.49, 7.71, 0.89], [7.16, 2.35, 4.81], [7.96, 7.47, 0.48], [9.63, 2.87, 1.96], [5.29, 10.71, 4.87], [2.95, 0.18, 10.55], [3.36, 4.44, 2.16], [1.3, 3.35, 10.01], [8.51, 0.6, 7.26], [6.44, 4.57, 0.94], [9.28, 8.4, 7.77], [2.39, 9.71, 2.59], [4.74, 8.92, 8.2], [6.01, 1.37, 9.96], [2.0, 4.85, 7.1]]}}, "density": {"method": "The volume that VASP's r²SCAN+rVV10 gave after the learned potential's quench.", "known_error": "It was 4% from the measured density (root mean square) in 45 oxide glasses and dense films.", "g_per_cm3": 8.15}, "thermal_conductivity": {"method": "Calculated by the harmonic theory of Allen and Feldman, in r²SCAN+rVV10 without spin, by our plane-wave PAW DFT code. That relaxed the cell's atoms again at its volume, to 0.003 eV/Å, and found its force constants by perturbation theory, at 500 eV and Γ. They were interpolated to 4×4×4 wavevectors, with the long-ranged forces of the Born charges. A mode's diffusivity sums its couplings to the others by the heat flux, and we gave that sum's delta function a Gaussian's standard deviation of 1.1 meV, which is four spacings of the lower half of the modes. The modes have Bose–Einstein statistics, and the structure is frozen at every temperature. Anharmonicity, the long free paths of sound waves, any electrons' heat and a film's interfaces are left out.", "known_error": "It usually reads low, and it failed its check on films. For about 55 bulk oxide glasses at room temperature, it gave a median 0.8 of the measured value, and 0.65 to 1.1 for eight in ten. About a quarter of those were measured as diffusivities, which we multiplied by our own heat capacities. For 19 oxide and nitride films the median was 0.8 too, but that range was 0.5 to 1.6, and it predicted the changes between one laboratory's films no better than assuming none. In–Zn and In–Ga–Zn oxides read 0.45 to 0.75, and no oxide of Hf or Zr could be checked. Other temperatures are nearly unchecked, and the cold values can be much lower still, as Si₃N₄'s was at 100 K.", "at_300_k_w_per_m_k": 0.795, "along_x_y_and_z_at_300_k_w_per_m_k": [0.836, 0.745, 0.805], "by_temperature_w_per_m_k": {"100 K": 0.404, "150 K": 0.552, "200 K": 0.659, "250 K": 0.737, "300 K": 0.795, "400 K": 0.872, "500 K": 0.917, "600 K": 0.945}}, "dielectric_response": {"method": "Perturbation theory in r²SCAN+rVV10 by our DFT code, on a shifted 2×2×2 mesh, with the ions' part from the harmonic modes at Γ. One soft mode can dominate that part in a cell.", "known_error": "These weren't themselves checked against measurements. In 356 oxide cells both constants were a median 2% above those of a method in VASP, whose static constant erred by about 25% against measured oxides. That one was 1.6 to 1.8 times too high for five of nine films with much La or Zr, and only 0.4 to 0.6 of the four highest measured constants, those of Nb₂O₅, SrTa₂O₆, LaLuO₃ and a bismuth borate.", "electronic_dielectric_constant": 4.68, "static_dielectric_constant": 23.7, "mean_born_charges_e": {"Hf": 5.33, "O": -2.63, "Ta": 6.56}}, "run_times": ["r²SCAN+rVV10 relaxation, perturbation theory with a field and Allen–Feldman sums in our DFT code (97 atoms): 630 s on 16 vCPUs (AMD EPYC)."]}